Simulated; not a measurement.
{"formula": "YCo4Ge2", "space_group": "P4_2/mnm", "property": "magnetic ordering temperature, exchange couplings and magnons", "method": {"name": "r²SCAN linear response, with a classical Monte Carlo", "program": "The DFT code and UppASD 6.0.2"}, "notes": ["The spins are turned slightly, with all the electrons free to relax, and the energy is mapped on E = −Σ J e·e over pairs of unit vectors, so a positive J favours parallel spins.", "The Curie–Weiss temperature is much rougher than an ordering temperature, and can have the wrong sign where couplings compete.", "A coupling's neighbours are the number of such pairs that an atom of its first site has, on average.", "The remaining notes are on the crystal's structure and ground state.", "r²SCAN puts the magnetic metals Cr, Fe and Co too low in energy beside many of their compounds, so one that has been made can seem unstable, most of all where that element is among its competing phases.", "r²SCAN can give a metal moments that are too large, or that the real one lacks, and can choose the wrong order."], "values": {"curie_temperature_K": 731, "mean_field_temperature_K": 1140, "curie_weiss_temperature_K": 1140, "model_keeps_the_order": true, "magnon_bandwidth_meV": 704, "spin_wave_stiffness_meV_Å2": 582, "exchange_stiffness_pJ_per_m": 14, "mean_spins_with_what_they_induce_μB": {"Co": 1.52}, "chief_couplings": [{"pair": "Co–Co", "distance_Å": 2.41, "neighbours": 1, "J_meV": 89.3}, {"pair": "Co–Co", "distance_Å": 2.58, "neighbours": 4, "J_meV": 25.3}, {"pair": "Co–Co", "distance_Å": 2.7, "neighbours": 1, "J_meV": 93.4}, {"pair": "Co–Co", "distance_Å": 3.88, "neighbours": 2, "J_meV": -8.8}, {"pair": "Co–Co", "distance_Å": 4.34, "neighbours": 4, "J_meV": 2.3}, {"pair": "Co–Co", "distance_Å": 4.51, "neighbours": 1, "J_meV": -6.7}, {"pair": "Co–Co", "distance_Å": 4.57, "neighbours": 2, "J_meV": 8.1}]}, "structure": {"cell": {"a": 7.141, "c": 3.883}, "sites": [["Y", "2a", 0, 0, 0], ["Co", "8i", 0.143, 0.5899, 0], ["Ge", "4f", 0.2846, 0.2846, 0]], "relaxed_in": "r²SCAN", "starting_structure": "a calculated one from the Alexandria database"}, "ground_state": {"method": "r²SCAN", "program": "dft", "energy_above_hull_meV_per_atom": 101, "magnetic_order": "ferromagnetic"}, "notes_on_the_results": {"notes": ["In this calculation it is a metal. The moment on Y (0.11 μB) counts as induced, and not as a spin. Induced moments are by Hirshfeld's partitioning.", "All of one atom's couplings add up to: Co +294 meV. The model fades them out between 12 and 24 Å, and each sum is of the faded ones, though the chief couplings are given whole.", "In the model this order is stable against every small turn, so no spiral, canting or other order lies lower.", "The magnons are from linear spin-wave theory without anisotropy. Their stiffness is the geometric mean of three principal values that run from 520 to 620 meV Å². The higher magnons would be broadened by the electrons' spin flips.", "The response is on a k-mesh of 500 points, with a smearing of 0.1 eV.", "A metal's distant couplings converge slowly. In our test on 142 metals of up to 16 atoms, by the force theorem, a k-mesh 1.5 times as fine, with the couplings faded out by 36 Å, changed the mean-field temperature by a median 1%. It changed those stiffnesses and magnon speeds that we would give as values by a median 3%, and one in ten by over 14%, and it reversed the order's stability against small turns in 9 of the metals."]}, "run_times": {"this_property": ["r²SCAN single point (14 atoms, 72 k-points, spin-polarised, light settings): 24 s on 4 vCPUs (Intel Xeon).", "r²SCAN single point with exchange couplings (14 atoms, 500 k-points, spin-polarised): 8.7 min on 8 vCPUs (Intel Xeon).", "UppASD, classical Heisenberg Monte Carlo temperature scan with the model's ground state and spin waves (8 spins and 9,444 couplings per cell, supercells of some thousands of spins): 11 min on 4 vCPUs (Intel Xeon).", "Together these used 1.9 vCPU-hours."]}}